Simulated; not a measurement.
{"fragment": "cyclo[CH(O)CHCHCHCHCH]", "formula": "C6H6O", "face": "Mo(321)", "about": "Part of a network of reactions for the thermal atomic layer deposition of Mo on itself. The slab was cut from the crystal at rev-vdW-DF2's lattice (a = 3.149 Å), and is 8.2 Å thick, with its lowest 45% of atoms held. It has narrow (110) terraces, between close-packed steps. In rev-vdW-DF2's tests of this slab with Cl, CO and an adatom, a finer k-mesh than the energies' moved an energy of adsorption by up to 0.02 eV (0.9%), a wider cell (where the site was the same) by 0.010 eV (0.5%), and more held layers by 0.007 eV (0.4%), where the percentages are of those energies' mean size.", "method": "Plane-wave PAW DFT. rev-vdW-DF2 made the structures and vibrations, from starts that learned potentials proposed, and r²SCAN+rVV10, optB88-vdW and RPBE are single points on those structures. optB88-vdW is close kin to rev-vdW-DF2, so their agreement shows little, and RPBE has no dispersion, so it binds large fragments too weakly. A star marks what is adsorbed. Each fragment is alone in its cell on a clean face, where a film that grows is crowded and rough. Energies are electronic, with no zero-point energy unless they say so. The slab is Mo66, with its lowest 30 atoms held, in a cell of 1.11 nm² by 25 Å, with a dipole correction. Its k-mesh is 2×2 shifted for structures and 3×3 for energies, which are extrapolated from a Gaussian smearing of 0.2 eV. Each energy had a search for lower electronic states. rev-vdW-DF2's also tested for a magnet, and the other methods have spin only where it found one. Free molecules and solids were relaxed in rev-vdW-DF2 too, in cells and meshes of their own, and each method has one cutoff for them and the slab. Atoms count as bonded within 1.22 times the sum of their covalent radii plus 0.1 Å, and hollows of different stacking aren't told apart. Wavenumbers are with the slab held still, so by the reduced mass the stretch of a bond to one of its atoms is too low, by up to about half where that atom is much the lighter.", "search": "The learned potential PET-MAD relaxed 112 starts, which were made by docking it at random sites. It then tried 96 changes to the lowest. Another learned potential relaxed 144 more starts. DFT relaxed 5 of the proposed structures.", "known_errors": ["Against 9 binding energies of H, O and small molecules on Ru, Rh and Ir, derived from measurements, the mean absolute error was 0.33 eV (29% of the mean size) in rev-vdW-DF2, 0.49 (43%) in r²SCAN+rVV10, 0.33 (29%) in optB88-vdW and 0.29 (25%) in RPBE. In rev-vdW-DF2, all of them were too strong. RPBE's error is mostly that of NH₃ and two alkanes, which it binds too weakly or not at all. In rev-vdW-DF2, 7 differences between them of over 0.2 eV (0.61 on average) were 25% off, and 100% had the right sign. So rev-vdW-DF2 missed our pass mark (0.2 eV and 25%, with differences under 50% off and 85% right in sign). Trends between faces are barely tested. No measured case had a halogen, a precursor or a large ligand, or was on Mo or a compound.", "A random 75 early fragments were searched again, about three times as hard and from another seed. In rev-vdW-DF2 that found a state over 0.1 eV lower (3% of a mean formation energy) in 6 of them, by at most 0.8 eV. The larger ones among them had had about 50 to 65 starts on PET-MAD, where later ones have 112."], "first_starts_that_became_something_else_on_PET-MAD": {"cyclo[C(O)CHCHCHCHCH]* + H*": 14, "CHCHCHCHCHCHO*": 5, "C6H6* + O*": 4, "cyclo[CCHCH(O)CHCHCH]* + H*": 3, "others": 10}, "formation_energy_eV": {"reaction": "H2O(g) + 6 CH4(g) → cyclo[CH(O)CHCHCHCHCH]* + 10 H2(g)", "rev-vdW-DF2": 3.64, "r²SCAN+rVV10": 4.17, "optB88-vdW": 3.69, "RPBE": 6.13, "range": "2.49 eV, 56% of their mean size (0.53 eV without RPBE)", "signs": "agree"}, "in_rev-vdW-DF2": {"bonded": "O to 2 Mo; C to 1 Mo (×3); C to 2 Mo (×3)", "bonds_to_the_slab_Å": {"O1–Mo(s)": [2.11, 2.12], "C2–Mo(s)": [2.43], "C4–Mo(s)": [2.39, 2.52], "C6–Mo(s)": [2.25], "C8–Mo(s)": [2.67, 2.69], "C10–Mo(s)": [2.2], "C12–Mo(s)": [2.32, 2.45]}, "own_bonds_Å": {"O1–C2": 1.47, "C2–C4": 1.54, "C4–C6": 1.47, "C6–C8": 1.43, "C8–C10": 1.43, "C2–C12": 1.55, "C10–C12": 1.47}, "bader_charge_e": -1.57, "bader_charges_e": {"O1": -1.08, "C2": 0.42, "C4": -0.32, "C6": -0.19, "C8": -0.12, "C10": -0.22, "C12": -0.3}, "work_function_eV": {"clean": 4.45, "with_it": 4.03}, "d_band_centre_of_the_bonded_atoms_when_clean_eV": -0.17, "largest_move_of_a_slab_atom_Å": 0.19, "wavenumbers_cm-1": "104 147 172 238 292 321 374 424 470 474 503 553 605 660 678 761 805 863 879 886 913 934 999 1022 1061 1089 1152 1216 1220 1280 1314 1363 1406 2784 2859 3017 3045 3052 3062", "poses_and_their_eV_above_it_on_the_structures_mesh": [["O to 2 Mo; C to 1 Mo (×5); C to 2 Mo", -0.04], ["O to 2 Mo; C to 1 Mo (×3); C to 2 Mo (×3)", 0.0], ["O to 3 Mo; C to 1 Mo (×3); C to 2 Mo (×2)", 0.13], ["O to 2 Mo; C to 1 Mo (×3); C to 2 Mo (×3)", 0.18], ["O to 3 Mo; C to 1 Mo (×3); C to 2 Mo (×3)", 0.22]], "structure_Å": "O1 0.00 0.00 1.64; C2 -1.35 0.21 2.16; H3 -1.34 -0.13 3.22; C4 -2.43 -0.54 1.36; H5 -2.33 -1.65 1.46; C6 -3.81 -0.09 1.59; H7 -4.61 -0.83 1.69; C8 -4.06 1.27 1.95; H9 -5.09 1.55 2.18; C10 -3.00 2.18 2.27; H11 -3.22 3.04 2.90; C12 -1.61 1.74 2.07; H13 -0.87 2.32 2.62; Mo(s) -0.71 1.15 0.01; Mo(s) 1.13 -0.93 0.10; Mo(s) -3.69 0.48 -0.57; Mo(s) -1.76 -1.41 -0.76; Mo(s) -2.74 2.81 0.18"}, "run_times": ["a search for a fragment's poses with the learned potential PET-MAD (79 atoms): 1,094 s on 16 vCPUs (Intel Xeon).", "relaxations with a learned potential, and not DFT (79 atoms): 25 s on one shared H100.", "rev-vdW-DF2 relaxation of a slab, 6 runs (66 to 79 atoms): 29 to 240 s each on 16 vCPUs (AMD EPYC, Intel Xeon).", "rev-vdW-DF2 single point on a slab, with a search for lower electronic states, 4 runs (66 to 79 atoms): 16 to 443 s each on 16 vCPUs (AMD EPYC).", "r²SCAN+rVV10 single point on a slab, with a search for lower electronic states, 2 runs (66 to 79 atoms): 117 to 186 s each on 16 vCPUs (AMD EPYC).", "optB88-vdW single point on a slab, with a search for lower electronic states, 2 runs (66 to 79 atoms): 36 to 141 s each on 16 vCPUs (AMD EPYC, Intel Xeon).", "RPBE single point on a slab, with a search for lower electronic states, 2 runs (66 to 79 atoms): 34 to 49 s each on 16 vCPUs (AMD EPYC).", "rev-vdW-DF2 force constants of an adsorbate by finite differences in the DFT code, 3 runs (79 atoms): 534 to 1,093 s each on 16 vCPUs (AMD EPYC, Intel Xeon)."]}